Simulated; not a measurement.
{"property": "capture of carriers at a defect's level", "host": "wurtzite AlN", "formula": "AlN", "space_group": "P6_3mc", "defect": "Ge on a site of Al next to an interstitial N", "symbol": "Ge_Al–N_i", "level": "(-1/-2)", "method": "Every value is calculated by DFT, and not measured, in our plane-wave PAW DFT code. Each is under its method's name: the screened hybrid HSE06; DD-r²SCAN, which is r²SCAN with a share of 1/ε∞ = 0.236 of unscreened exact exchange; the middle-range hybrid HISS; or plain r²SCAN, whose gap is too narrow. The cell has 160 sites, on r²SCAN's lattice, with one mean-value k-point and smooth cutoffs centred on 480 eV (HSE06 and HISS) and 510 eV (DD-r²SCAN and r²SCAN). Each charge's start came from a search of many sites, shapes and spins in r²SCAN and HSE06, on an earlier build. HSE06 relaxed those starts. To find two states that a downhill path joins, one charge's structure is then given the other charge and relaxed. Each method relaxed both states at those spins, and followed each along the line through the minima, with closed shells kept unpolarised. Lower electronic states were searched for at both minima's structures, and not at the other points. The points take a looser SCF tolerance than the default, which moved a test's energy by under 0.2 meV. Where the carrier leaves its orbital on the defect, the difference of the two curves is extended as a straight line. Levels have Kumagai and Oba's correction (Phys. Rev. B 89, 195205), and count from that method's own band edges. The ions beyond the cell are added, as a second vibration that a point charge displaces, to the relaxation energies, Huang–Rhys factors, light, barriers and cross-sections. Cross-sections follow Alkauskas, Yan and Van de Walle (Phys. Rev. B 90, 075202), on each method's anharmonic curves. All take HSE06's electron–phonon coupling with the bands within 26 meV of the edge, uncorrected for the cell's charge, and a point charge's Sommerfeld factor at HSE06's harmonic mean mass. That analysis is by our own code. There is no spin–orbit coupling, dispersion term, vibrational entropy or narrowing of the gap by vibrations.", "lab_check": {"result": "This kind missed most of the marks that were set before it was compared with measurements. Only its levels passed. The figures are HSE06's, mostly for Si, Ge and GaN, and no gate oxide or silicon nitride was checked.", "levels": "Passed in HSE06 and DD-r²SCAN, and missed in the other two. 55 of 57 were found, and missed by 0.13 eV on average (10% of the gap), and by up to 0.67. DD-r²SCAN's missed by 0.13, HISS's by 0.18 and r²SCAN's by 0.28. Differences within a host missed by 0.14 eV, which is 90% of their mean size, though those over 0.2 eV had the right sign in 93% of pairs. The only three in oxides (Ga₂O₃ and ZnO) were all about 0.4 eV too shallow (34 to 71% of their depth). HSE06's gaps of GaN and AlN are 8% too narrow, and the other hybrids' 5 to 16% too wide. Oxides' gaps may be further off.", "relaxation_energies": "Missed. 20 were too large by 0.17 eV on average (53% of the measured mean), as an offset and not a factor, and the other hybrids' were larger still. In GaN about 0.07 eV of that comes from how the measured ones are defined. Changes within a host were good to 28%, and those over 0.1 eV had the right sign in 96% of pairs. Ten phonon energies were 37% too low, largely as they leave out the ions beyond the cell.", "light": "Missed. All 16 energies were too low, by 0.45 eV on average (17%; DD-r²SCAN's missed by 12% and HISS's by 11%) and by up to 1.3 in ZnO, though changes over 0.2 eV within a host all had the right sign. Ten widths in GaN were within 11% on average, but their order was unreliable.", "cross_sections": "Missed badly. 30 of 44 got a value. The 16 that release under three times their relaxation energy were off by a median factor of 10, and by up to 10⁵. The other 14 were off by a median factor of about 6,000, and by up to 10¹⁰ or more, nearly all too low, as were all 7 at attractive centres.", "barriers": "Missed. The cross-sections' own had a value for only 11, which missed by 0.02 eV on average, or as much as their size. Of the 16 classical barriers on the curves, 8 were under 0.1 eV, and the rest were 0.12 to 2.3 eV. So a high barrier or a small cross-section here doesn't show that the real capture is slow."}, "known_error": "A random sample, of 69 levels of 25 defects, was repeated in HSE06 in a cell about twice as large, at one k-point. In gaps over 2 eV the levels moved by 0.3% of the gap on average, the relaxation energies by 1.5% of their mean and the barriers by 5% of theirs. In narrower gaps those were 1.3%, 7% and 27%, the last mostly in a few cases. Cross-sections typically moved under twofold, but at worst by over 10⁵ (in Ge). By the later, fuller set of those repeats, about one in nine distances between the minima, and one in seven Huang–Rhys factors, moved by 10% or more. Searching 26 crossings in all coordinates changed their barriers by about 20% of their mean, and lowered 5 by over 0.1 eV. In a small cell, VASP's HSE06 repeated 172 sums of the two relaxation energies to 0.3% of their mean in the wider gaps, and to 0.5% in the narrower. In one more it ended in another electronic state, and was 55% higher. A barrier that rests on an extended curve is rough. Searching 61 defects again, with three times the random moves, found a lower state at 7 of their 183 stable charges (4%).", "definitions": "Q is the mass-weighted distance along the straight line from the higher charge's minimum (x = 0) to the lower's (x = 1). A charge's relaxation energy is its energy at the other's structure above its own minimum. Its phonon energy is from the cell's curvature along Q about that minimum, and its Huang–Rhys factor counts the phonons in its relaxation. A barrier on the curves is the least classical energy at which the two states meet, with the carrier at its band's edge. Tunnelling or a crossing off the line can make a real activation energy far lower, and a repulsive centre's field adds to it. Marcus's is (released − λ)²/4λ, for the mean relaxation energy λ, where the two are within twofold. A capture is inverted if it releases more than the final charge's relaxation energy. Light's energies are vertical ones, between the level and that band's edge. They're given where they lie in the gap and both charges keep the carrier on the defect, and don't show that it glows. A width is at half height, for a Gaussian. It takes one vibration along the line for all those in the cell, and so is narrower than they would give wherever soft and stiff ones both take part. A cross-section is for direct capture by many phonons alone, into one final structure, and is the coefficient over √(3kT/m), with the density-of-states mass. It leaves out capture through excited or hydrogen-like states, other vibrations, Auger capture and light, so a real one can be far larger. The carrier is taken to be in its band, though many oxides trap holes by themselves. A host's atom between the sites, with an empty site beside it, has sometimes just swung aside by about 1 Å, with its bonds whole. A small v is a vacancy.", "notes_with_values_in_HSE06_unless_they_name_another_method": ["Some of these results are doubtful; see the notes after them."], "band_gap_eV": {"HSE06": 5.59, "DD-r²SCAN": 6.65, "HISS": 6.62, "r²SCAN": 4.91}, "level_above_valence_band_eV": {"HSE06": 4.49, "DD-r²SCAN": 5.1, "HISS": 5.06, "r²SCAN": 3.94}, "distance_between_the_minima_u½Å": {"HSE06": 2.78, "DD-r²SCAN": 2.86, "HISS": 2.89, "r²SCAN": 2.85}, "longest_move_of_an_atom_Å": {"HSE06": 0.46, "DD-r²SCAN": 0.48, "HISS": 0.49, "r²SCAN": 0.45}, "part_of_each_relaxation_energy_from_ions_beyond_the_cell_eV": 0.2, "states": [{"charge": -1, "net_spin_μB": 1, "structure_in_HSE06": "One N lies between the sites, with 1 N at 1.47 Å, 1 Ge at 1.79 Å and 3 Al at 2.02 to 2.23 Å. One Ge lies 0.57 Å from a 4-fold site of Al, with 4 N at 1.79 to 2.03 Å. Those two atoms are 1.79 Å apart.", "relaxation_energy_eV": {"HSE06": 1.26, "DD-r²SCAN": 1.34, "HISS": 1.39, "r²SCAN": 1.2}, "phonon_energy_meV": {"HSE06": 41, "DD-r²SCAN": 43, "HISS": 44, "r²SCAN": 39}, "Huang_Rhys_factor": {"HSE06": 27.0, "DD-r²SCAN": 29.0, "HISS": 29.0, "r²SCAN": 28.0}}, {"charge": -2, "net_spin_μB": 0, "structure_in_HSE06": "One N lies between the sites, with 1 N at 1.48 Å, 1 Ge at 1.81 Å and 2 Al at 2.00 to 2.10 Å. One Ge lies 0.67 Å from a 4-fold site of Al, with 3 N at 1.81 to 1.99 Å and 2 Al at 2.58 Å. Those two atoms are 1.81 Å apart. Of the host's other atoms, these have drawn together: Al–N from 3.08 to 2.01 Å.", "relaxation_energy_eV": {"HSE06": 1.46, "DD-r²SCAN": 1.57, "HISS": 1.65, "r²SCAN": 1.4}, "phonon_energy_meV": {"HSE06": 50, "DD-r²SCAN": 51, "HISS": 53, "r²SCAN": 47}, "Huang_Rhys_factor": {"HSE06": 27.0, "DD-r²SCAN": 28.0, "HISS": 29.0, "r²SCAN": 27.0}}], "electron_capture": {"reaction": "Ge_Al–N_i(-1) + e⁻ → Ge_Al–N_i(-2)", "centre": "repulsive", "energy_released_eV": {"HSE06": 1.1, "DD-r²SCAN": 1.55, "HISS": 1.56, "r²SCAN": 0.96}, "barrier_on_the_curves_eV": {"HSE06": 0.03, "DD-r²SCAN": 0.0, "HISS": 0.0, "r²SCAN": 0.04}, "Marcus's_barrier_eV": {"HSE06": 0.01, "DD-r²SCAN": 0.0, "HISS": 0.0, "r²SCAN": 0.02}, "absorbed_light_that_frees_the_carrier_eV": {"HSE06": 2.36, "DD-r²SCAN": 2.89, "HISS": 2.94, "r²SCAN": 2.17}, "direct_multiphonon_cross_section_at_300_K_cm²": {"HSE06": 1.6e-16, "DD-r²SCAN": 4.4e-16, "HISS": 4.1e-16, "r²SCAN": 9.6e-17}, "its_range_among_the_hybrids_in_decades": 0.4, "in_HSE06": {"coupling_eV_per_u½Å": 0.08, "coupling_taken_at": "Ge_Al–N_i(-2)", "Sommerfeld_factor_at_300_K": 0.0077, "coefficient_at_300_K_cm³_per_s": 3.3e-09, "cross_section_cm²": {"150 K": 3.5e-17, "450 K": 3e-16}, "its_activation_energy_near_300_K_eV": 0.05}}, "hole_capture": {"reaction": "Ge_Al–N_i(-2) + h⁺ → Ge_Al–N_i(-1)", "centre": "attractive", "energy_released_eV": {"HSE06": 4.49, "DD-r²SCAN": 5.1, "HISS": 5.06, "r²SCAN": 3.94}, "barrier_on_the_curves_eV": {"HSE06": "over 2.5", "DD-r²SCAN": "over 2.5", "HISS": "over 2.5", "r²SCAN": "over 2.5"}, "Marcus's_barrier_eV": {"HSE06": 1.81, "DD-r²SCAN": 2.29, "HISS": 2.06, "r²SCAN": 1.34}, "emitted_light_eV": {"HSE06": 3.23, "DD-r²SCAN": 3.76, "HISS": 3.68, "r²SCAN": 2.74}, "its_width_at_0_K_eV": {"HSE06": 0.52, "DD-r²SCAN": 0.52, "HISS": 0.53, "r²SCAN": 0.5}, "doubts_on_the_cross_section": "In HSE06 the capture releases over three times its relaxation energy, where one vibration gives far too little, and other routes usually take over. An attractive centre often captures much faster through its hydrogen-like states.", "direct_multiphonon_cross_section_at_300_K_cm²": {"HSE06": "under 1e-24", "DD-r²SCAN": "under 1e-24", "HISS": "under 1e-24", "r²SCAN": "under 1e-24"}, "in_HSE06": {"coupling_eV_per_u½Å": 0.01, "coupling_taken_at": "Ge_Al–N_i(-1)", "Sommerfeld_factor_at_300_K": 32.0}}, "agreement_between_methods": {"the_level_lies": {"in the gap's upper half": "HSE06, DD-r²SCAN, HISS and r²SCAN"}, "the_lower_barrier_on_the_curves_is": {"the electron's": "HSE06, DD-r²SCAN, HISS and r²SCAN"}, "the_electron's_capture_is": {"not inverted": "HSE06, DD-r²SCAN, HISS and r²SCAN"}, "the_hole's_capture_is": {"inverted": "HSE06, DD-r²SCAN, HISS and r²SCAN"}, "range_of_λ_among_the_hybrids_as_percent_of_its_mean": 11}, "atoms_in_HSE06": {"orbital_that_takes_the_carrier": "By Löwdin's projections at x = 0.5 and one k-point, which can make like atoms differ, it has 35% on Ge1 (mostly p), 16% on N5 (mostly p), 11% on N4 (mostly p) and 10% on N3 (mostly p), and 3% on the half of the atoms that is furthest from the defect.", "bonds_and_near_distances_that_change_most_Å_from_-1_to_-2": ["Al6–N5 2.670 → 2.007", "N5–Ge1 2.027 → 2.537", "Al6–N6 1.941 → 2.106", "Al5–Ge1 2.717 → 2.577", "Al3–N1 2.235 → 2.365", "Al4–Ge1 2.706 → 2.580"], "columns": "atom | place at x = 0, in Å from the defect's middle | move to x = 1, in Å | moments at x = 0 and 1, in μB | Bader charges likewise", "nearest_atoms": ["N1 | -0.79 -0.42 0.03 | 0.07 0.10 0.10 | -0.01 0.00 | -1.40 -1.36", "Ge1 | 0.79 0.42 -0.03 | 0.10 0.07 -0.02 | 0.28 0.00 | 1.52 0.99", "N2 | -1.53 -0.97 -1.10 | 0.09 0.04 0.09 | 0.00 0.00 | -1.68 -1.71", "N3 | 2.01 -0.81 -0.95 | 0.01 -0.02 -0.07 | 0.12 0.00 | -2.25 -2.29", "N4 | 0.37 2.10 -0.95 | -0.01 0.04 -0.09 | 0.12 0.00 | -2.25 -2.29", "Al1 | -1.16 -0.71 2.00 | -0.01 0.00 0.05 | 0.01 0.00 | 2.50 2.50", "N5 | 0.49 0.24 1.96 | -0.10 -0.06 0.45 | 0.13 0.00 | -2.24 -2.43", "Al2 | -2.75 0.15 -0.25 | 0.02 0.01 0.02 | 0.00 0.00 | 2.50 2.50", "Al3 | -1.23 -2.59 -0.27 | 0.01 -0.01 0.01 | 0.00 0.00 | 2.50 2.49", "Al4 | 3.48 0.18 -0.27 | -0.04 -0.01 0.01 | 0.05 0.00 | 2.48 2.48", "Al5 | 1.95 2.86 -0.27 | -0.02 -0.03 0.02 | 0.05 0.00 | 2.48 2.48", "Al6 | 0.35 0.15 4.63 | -0.01 -0.01 -0.21 | 0.01 0.00 | 2.48 2.50", "N6 | 0.36 0.15 6.57 | 0.00 0.00 -0.04 | 0.00 0.00 | -2.48 -2.47"]}, "curves_in_HSE06": {"columns": "x | Q in u½Å | the cell's energy in eV above its own minimum, of Ge_Al–N_i(-1) | of Ge_Al–N_i(-2). Brackets mark a point that the curve leaves out, as one charge's electrons are changing their state there or before it, and a dash one that wasn't obtained.", "points": ["-0.92 | -2.56 | 2.668 | (5.011)", "-0.74 | -2.05 | 1.460 | (3.768)", "-0.53 | -1.49 | 0.650 | (2.811)", "-0.34 | -0.94 | 0.221 | 2.123", "0.00 | 0.00 | 0.000 | 1.259", "0.25 | 0.70 | 0.083 | 0.773", "0.50 | 1.39 | 0.295 | 0.389", "0.75 | 2.09 | 0.612 | 0.114", "1.00 | 2.78 | 1.061 | 0.000", "1.29 | 3.59 | 1.894 | 0.247", "1.43 | 3.99 | 2.550 | 0.647", "1.60 | 4.44 | 3.619 | 1.466", "1.74 | 4.84 | 5.020 | 2.679"]}, "host_crystal": {"primitive_cell_Å": ["3.1071 0.0000 0.0000", "-1.5536 2.6908 0.0000", "0.0000 0.0000 4.9789"], "supercell_matrix": [[-4, 0, 0], [1, -2, 2], [2, 5, 0]], "nearest_image_Å": 12.4, "means_over_directions_in_r²SCAN": {"optical_permittivity": 4.24, "static_permittivity": 8.23, "mean_longitudinal_optical_phonon_meV": 113}, "masses_of_one_band_and_valley_in_HSE06": {"electron": {"density_of_states": 0.3, "harmonic_mean": 0.3}, "hole": {"density_of_states": 1.6, "harmonic_mean": 0.64}}}, "notes_on_the_results": {"notes_with_values_in_HSE06_unless_they_name_another_method": ["Ge_Al–N_i(-1) is never the lowest charge (a negative U), by at least 0.33 eV: 0 and -2 are equal at 4.51 eV from the valence band's edge.", "This Ge_Al–N_i(-2) lies 0.31 eV above the lowest that was found at that charge, and so is metastable. The level between the two charges' lowest states is at 4.18 eV from the valence band's edge."]}, "run_times": ["HSE06 relaxation and search for lower electronic states in our DFT code, 4 runs (161 atoms): 19 to 26 s each on one H100.", "HSE06 in our DFT code: both charges' relaxations, the points of both curves, and the searches for lower electronic states (161 atoms): 110 s on one H100.", "HSE06 relaxation of the perfect supercell, and band edges in the primitive cell, in our DFT code (160 atoms): 16 s on one H200.", "HSE06 electron–phonon couplings with the band edges in our DFT code (161 atoms): 79 s on one H100.", "DD-r²SCAN in our DFT code: both charges' relaxations, the points of both curves, and the searches for lower electronic states (161 atoms): 134 s on one H100.", "DD-r²SCAN relaxation of the perfect supercell, and band edges in the primitive cell, in our DFT code (160 atoms): 17 s on one H200.", "HISS in our DFT code: both charges' relaxations, the points of both curves, and the searches for lower electronic states (161 atoms): 154 s on one H100.", "HISS relaxation of the perfect supercell, and band edges in the primitive cell, in our DFT code (160 atoms): 34 s on one H200.", "r²SCAN in our DFT code: both charges' relaxations, the points of both curves, and the searches for lower electronic states (161 atoms): 607 s on 32 vCPUs (Intel Xeon 6975P-C).", "r²SCAN relaxation of the perfect supercell, and band edges in the primitive cell, in our DFT code (160 atoms): 12 s on one H200."]}